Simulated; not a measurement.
{"formula": "MgAl2O4", "space_group": "Fd-3m", "property": "the elastic constants, and the bulk, shear and Young's moduli", "method": {"name": "small strains, starting from the crystal as relaxed in AM05", "program": "VASP 6.6.1", "run_in": "AM05", "as_run": ["VASP strained the relaxed crystal, in AM05."], "in_general": "The cell is strained slightly along each independent direction, its atoms are relaxed, and the elastic constants are read from the stresses, in the ground state's own method and magnetic order. The moduli are Hill's means for a dense polycrystal at 0 K. They say how a perfect crystal gives at first, and nothing of when it yields or breaks. Our DFT code, VASP or ABINIT gives the forces and stresses, and our own scripts fit the constants to them. Outside our DFT code they also relax the atoms, and they correct VASP's stress for its cutoff."}, "notes": ["VASP strained the relaxed crystal, in AM05."], "structure": {"origin_choice": 2, "cell": {"a": 8.115}, "sites": [["Mg", "8a", 0.125, 0.125, 0.125], ["Al", "16d", 0.5, 0.5, 0.5], ["O", "32e", 0.2636, 0.2636, 0.2636]], "relaxed_in": "AM05", "starting_structure": "a measured one from the Crystallography Open Database"}, "values": {"bulk_modulus_in_GPa": 187, "shear_modulus_in_GPa": 99, "Young's_modulus_in_GPa": 252}, "notes_on_the_results": {"notes": ["Elastic constants in GPa (atoms relaxed under strains of about 1%): C₁₁ = 263, C₁₂ = 150, C₄₄ = 143.", "A polycrystal, by Hill's mean: bulk modulus 187 GPa, shear modulus 98.7 GPa, Young's modulus 252 GPa, Poisson's ratio 0.28."]}, "run_times": {"this_calculation": ["The learned potential PET-OMat, finite-difference Hessian to precondition DFT's relaxation, 3 runs (14 atoms): 9 to 10 s each on 4 vCPUs (AMD EPYC), summing to 29 s.", "VASP, AM05 relaxation in a fixed cell for the elastic constants, 3 runs (14 atoms, 5×5×5 k-mesh): from 25 s (2 steps) to 89 s (3 steps) on 16 vCPUs (AMD EPYC), summing to 3.0 min.", "Together these used 49 vCPU-minutes."]}}